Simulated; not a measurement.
{"formula": "C12H12N4O4Zn", "space_group": "P-1", "property": "Bader charges", "method": {"name": "r²SCAN+rVV10, with Bader's analysis of the density", "program": "our DFT code", "known_error": "In our tests on over 100 crystals, our DFT code's and VASP's mean charges of an element differed by 0.01 e in the median, and by about 0.3 e at most, in perchlorates, where our DFT code's match a calculation with all the electrons."}, "notes": ["Sites are numbered by element in the order of the structure's list, and are given only where an element's atoms differ by 0.05 e or more.", "A Bader charge is not an oxidation state: in a salt it's usually smaller, and in an alloy it also counts how the atoms share the space.", "Our own script averages the atoms' charges, and gives any maximum of the density on a bond between two like atoms of a non-metal or metalloid to those atoms.", "The remaining notes are on the crystal's structure and ground state.", "The gap in r²SCAN+rVV10 is typically 20 to 30% too narrow, by our tests."], "structure": {"cell": {"a": 6.805, "b": 7.077, "c": 13.75, "alpha": 99.54, "beta": 91.65, "gamma": 93.16}, "sites": [["Zn", "2i", 0.2299, 0.3266, 0.2518], ["C", "2i", 0.0135, 0.9797, 0.6721], ["C", "2i", 0.0735, 0.6711, 0.6006], ["C", "2i", 0.1472, 0.0565, 0.6132], ["C", "2i", 0.2075, 0.7368, 0.5385], ["C", "2i", 0.2339, 0.9844, 0.0963], ["C", "2i", 0.246, 0.9339, 0.5438], ["C", "2i", 0.3018, 0.8211, 0.0413], ["C", "2i", 0.3948, 0.0083, 0.4793], ["C", "2i", 0.4027, 0.124, 0.8579], ["C", "2i", 0.4288, 0.4106, 0.9938], ["C", "2i", 0.4883, 0.7634, 0.0639], ["C", "2i", 0.48, 0.9618, 0.8068], ["O", "2i", 0.0343, 0.3885, 0.1314], ["O", "2i", 0.1077, 0.6006, 0.2542], ["O", "2i", 0.4246, 0.4329, 0.3664], ["O", "2i", 0.4591, 0.492, 0.7634], ["N", "2i", 0.0132, 0.5577, 0.1727], ["N", "2i", 0.0236, 0.2101, 0.3337], ["N", "2i", 0.3403, 0.0924, 0.1711], ["N", "2i", 0.4395, 0.4758, 0.6728], ["H", "2i", 0.0678, 0.927, 0.2751], ["H", "2i", 0.0415, 0.5191, 0.5994], ["H", "2i", 0.0897, 0.0336, 0.0811], ["H", "2i", 0.1743, 0.2108, 0.622], ["H", "2i", 0.208, 0.74, 0.982], ["H", "2i", 0.2839, 0.6347, 0.4875], ["H", "2i", 0.2591, 0.1658, 0.8364], ["H", "2i", 0.29, 0.4366, 0.9579], ["H", "2i", 0.3731, 0.1583, 0.474], ["H", "2i", 0.3791, 0.9239, 0.4048], ["H", "2i", 0.3986, 0.8709, 0.7459], ["H", "2i", 0.395, 0.3806, 0.0672]], "relaxed_in": "r²SCAN+rVV10", "starting_structure": "a measured one from the Crystallography Open Database"}, "values": {"mean_charges_e": {"Zn": 1.29, "C": 0.17, "O": -0.64, "N": -0.43, "H": 0.08}, "charges_of_unlike_sites_e": {"C1": 0.5, "C2": 0.51, "C3": -0.02, "C4": -0.02, "C5": 0.51, "C6": -0.01, "C7": -0.02, "C8": 0.02, "C9": 0.0, "C10": 0.03, "C11": 0.0, "C12": 0.51, "O1": -0.64, "O2": -0.64, "O3": -0.68, "O4": -0.6, "N1": 0.52, "N2": -1.37, "N3": -1.36, "N4": 0.5, "H1": 0.11, "H2": 0.09, "H3": 0.08, "H4": 0.11, "H5": 0.12, "H6": 0.12, "H7": 0.09, "H8": 0.05, "H9": 0.05, "H10": 0.03, "H11": 0.08, "H12": 0.05}, "mean_basin_volumes_Å3": {"Zn": 10.2, "C": 10.1, "O": 15.8, "N": 13.0, "H": 6.3}}, "ground_state": {"method": "r²SCAN+rVV10", "program": "our DFT code", "energy_above_hull_meV_per_atom": 365, "magnetic_order": "none"}, "run_times": {"this_property": ["Our DFT code, r²SCAN+rVV10 single point with Bader charges (66 atoms, 64 k-points): 55 s on 16 vCPUs (AMD EPYC)."]}}